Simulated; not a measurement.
{"step": "Ni(EtCp)2* → Ni(cyclo[C(CHCH3)CHCHCHCH])(EtCp)* + H*", "covered_by": "Si*, 4 in the cell, or 2.6 a nm²", "abbreviations": {"EtCp": "ethylcyclopentadienyl, C7H9"}, "face": "NiSi(111)", "about": "Part of a network of reactions for the thermal atomic layer deposition of NiSi on itself. The slab was cut from the crystal at rev-vdW-DF2's lattice (a = 5.156, b = 3.364, c = 5.600 Å), and is 8.2 Å thick, with its lowest 57% of atoms held and Ni and Si outermost. In rev-vdW-DF2 it had the lowest surface energy, by only 1 to 3%, of 39 endings of 9 low-index faces that aren't polar, each in its smallest cell, at chemical potentials midway between those of the film's equilibria with its two neighbouring solids. In rev-vdW-DF2's tests of this slab with Cl, CO and an adatom, a finer k-mesh than the energies' moved an energy of adsorption by up to 0.01 eV (0.8%), a wider cell (where the site was the same) by 0.009 eV (0.7%), and more held layers by 0.03 eV (2.3%), where the percentages are of those energies' mean size.", "method": "Plane-wave PAW DFT in our DFT code. rev-vdW-DF2 made the structures and vibrations, from starts that learned potentials proposed, and r²SCAN+rVV10, optB88-vdW and RPBE are single points on those structures. optB88-vdW is close kin to rev-vdW-DF2, so their agreement shows little. RPBE has no dispersion, so it binds large fragments too weakly, to the slab and to each other. A star marks what is adsorbed. Energies are electronic, with no zero-point energy unless they say so. PET-MAD ran with D3 dispersion. The slab is Ni56Si64, with its lowest 68 atoms held, in a cell of 1.54 nm² by 30 Å, with a dipole correction. Its k-mesh is 2×2 shifted for structures and 3×3 shifted for energies, which are extrapolated from a Gaussian smearing of 0.2 eV. Each energy had a search for lower electronic states. rev-vdW-DF2's also tested for a magnet, and the other methods have spin only where it found one. In a bond or a structure the slab's atoms are marked (s) and the layer's (l), and z is from the slab's highest atom under the layer alone. Atoms count as bonded within 1.22 times the sum of their covalent radii plus 0.1 Å, and hollows of different stacking aren't told apart. Wavenumbers are with the slab held still, so by the reduced mass the stretch of a bond to one of its atoms is too low, by up to about half where that atom is much the lighter. The layer is held still too, so the stretch of a heavy atom's bond to one of its light atoms can be several times too low. The layer serves as the surface. Its atoms stay near their places in the lowest arrangement found in which all touch the slab, and none of the slab's moves by over about 1.8 Å. Each energy is taken against that layer alone. Whatever the equation names is added to the whole layer. Whether such a layer would form, or last at a process's temperature, isn't tested here. Each reactant and product is at its lowest found, in a cell of its own with the whole layer. But Ni(EtCp)2* was sought by landing the free molecule, so a lower form may lie behind a barrier. A path may pass through such a form, and the values still count from the given one.", "the_layer_alone_in_rev-vdW-DF2": {"copies_by_their_bonds": {"Si to 2 Ni and 3 Si": 4}}, "search": "The learned potential PET-MAD began 18 scans and 40 guesses with the bonds half made, and refined the lowest. DFT tried 3 of its lowest paths, and a lower one may exist. Moves between sites are taken to be faster than the step.", "known_errors": ["Against 15 barriers of small molecules on Ru, Rh, Ir and NiAl, derived from measurements (three are those of functionals that match molecular beams, one of them RPBE), the mean absolute error was 0.41 eV (46% of the mean size) in rev-vdW-DF2, 0.50 (55%) in r²SCAN+rVV10, 0.35 (39%) in optB88-vdW and 0.16 (18%) in RPBE. On average rev-vdW-DF2 put the 7 from the gas 0.56 eV (77%) too low, the 5 splittings on the surface 0.29 eV (31%) too low and the 3 recombinations 0.28 eV (22%) too high. In rev-vdW-DF2, 29 differences between them of over 0.2 eV (0.87 on average) were 58% off, and 86% had the right sign. So rev-vdW-DF2 missed our pass mark (0.2 eV and 25%, with differences under 50% off and 85% right in sign). RPBE met it. Trends between faces are barely tested. No measured case had a halogen, a precursor or a large ligand, or was on Mo or a silicide.", "In all 26 whole reactions that were checked against tabulated enthalpies (of metal halides, carbonyls and RuO₄), all four methods put the way from the gaseous precursor to the film too far uphill, by a mean 1.6 to 1.9 eV a molecule (47% to 57% of the mean size). Their spread doesn't show this error, and how it's shared among the steps is unknown.", "That check is of clean faces. Among spectators only two values were checked, water's binding among O on Ru and CO's barrier to burning among O on Rh (with 0.44 of a layer, against the measured 0.5), and the mean absolute error was 0.18 eV (20% of the mean size) in rev-vdW-DF2, 0.33 (37%) in r²SCAN+rVV10, 0.18 (21%) in optB88-vdW and 0.27 (30%) in RPBE. These are too few for a pass.", "A lower arrangement may exist. A fragment that is no step's reactant has seldom had such a start.", "Of 161 random states and tops on covered faces, a search twice as long from another seed found one lower by over 0.1 eV for 29 (18%), by 1.12 eV at most, and only a higher one for 25. It found one for 1 of the 2 that had none.", "In 14 random cases with no spin in the narrower cells, VASP's r²SCAN+rVV10 gave the saddles' heights over their two ends within 0.008 eV of this program's on average (1.0% of their mean size), and 0.04 eV at worst."], "outcome": "The top is a saddle that was converged on DFT's forces, with a negative curvature along its mode. DFT relaxations from its two sides gave the structures before and after it. Those could stop at 0.05 eV/Å, so either may be a shelf and no true minimum.", "top_above_the_reactants_eV": {"covered": {"rev-vdW-DF2": 1.06, "r²SCAN+rVV10": 1.15, "optB88-vdW": 1.05, "RPBE": 0.88, "range": "0.27 eV, 26% of their mean size (0.10 eV without RPBE)"}, "clean": {"rev-vdW-DF2": 0.95, "r²SCAN+rVV10": 1.0, "optB88-vdW": 0.94, "RPBE": 0.81}}, "top_above_the_free_molecule_eV": {"covered": {"rev-vdW-DF2": -0.81, "r²SCAN+rVV10": -0.61, "optB88-vdW": -0.87, "RPBE": 0.54, "range": "1.41 eV, 199% of their mean size (0.26 eV without RPBE)", "signs": "differ, but only by RPBE's"}, "clean": {"rev-vdW-DF2": -1.2, "r²SCAN+rVV10": -1.03, "optB88-vdW": -1.27, "RPBE": 0.22}}, "rise_of_the_top_from_the_clean_face_eV": {"rev-vdW-DF2": 0.39, "r²SCAN+rVV10": 0.42, "optB88-vdW": 0.4, "RPBE": 0.32, "range": "0.10 eV, 26% of their mean size (0.03 eV without RPBE)", "signs": "agree"}, "rates": {"about": "By transition-state theory, at kT/h over the highest in free energy of the top and the two sides, with no tunnelling, diffusion or count of equivalent paths. Where two fragments meet, a constant is per site, and is to be multiplied by both coverages. The adsorbate's atoms vibrate harmonically on a rigid slab, with imaginary modes and those under 50 cm⁻¹ raised to that, which understates the entropy of what is loosely bound. They leave out the layer's own vibrations and the entropy of its arrangements. The products apart have no energy here, so no rise to them is counted.", "°C": [200, 300, 400], "forward": {"rev-vdW-DF2_zero_point_change_to_the_top_eV": -0.19, "rev-vdW-DF2_prefactor_over_the_top_at_300_°C_per_s": "2.3e+13", "log10_rate_constant_per_s": {"rev-vdW-DF2": [3.9, 5.6, 6.9], "r²SCAN+rVV10": [3.0, 4.9, 6.2], "optB88-vdW": [4.1, 5.8, 7.0], "RPBE": [5.9, 7.3, 8.2], "range": [2.9, 2.4, 2.0], "range_without_RPBE": [1.1, 0.9, 0.8]}}, "from_the_gas": {"about": "Of an ideal gas that is trapped at every collision, and then either leaves or takes this step, on 15 sites a nm².", "collisions_per_site_and_s_at_10_Pa": [5200.0, 4700.0, 4300.0], "log10_chance_per_collision": {"rev-vdW-DF2": [0.0, -0.1, -0.4], "r²SCAN+rVV10": [-0.2, -0.9, -1.7], "optB88-vdW": [0.0, 0.0, -0.2], "RPBE": [-11.9, -11.0, -10.3], "range": [11.9, 11.0, 10.1], "range_without_RPBE": [0.2, 0.9, 1.5]}}}, "in_rev-vdW-DF2": {"apart": {"Ni(EtCp)2*": "C to 1 Si (×2)"}, "along_the_path": {"before": {"eV_against_the_top_on_the_structures_mesh": -0.69, "parting_C22–H23_Å": 1.11, "bonded": "C to 1 Si"}, "top": {"eV_against_the_top_on_the_structures_mesh": 0.0, "parting_C22–H23_Å": 1.63, "bonded": "H to 1 Si; C to 1 Si"}, "after": {"eV_against_the_top_on_the_structures_mesh": -0.17, "parting_C22–H23_Å": 2.77, "bonded": "H to 1 Si; C to 1 Si"}}, "at_the_top": {"bonds_to_the_slab_Å": {"H23–Si(s)": [1.65], "C32–Si(l)": [1.99]}, "own_bonds_Å": {"C2–C6": 1.53, "Ni1–C9": 2.09, "C6–C9": 1.5, "Ni1–C10": 2.17, "C9–C10": 1.43, "Ni1–C12": 2.12, "C10–C12": 1.42, "Ni1–C14": 2.09, "C12–C14": 1.44, "Ni1–C16": 2.06, "C9–C16": 1.45, "C14–C16": 1.42, "C18–C22": 1.5, "C22–C25": 1.39, "Ni1–C26": 2.08, "C25–C26": 1.45, "Ni1–C28": 1.92, "C26–C28": 1.44, "Ni1–C30": 2.0, "C28–C30": 1.43, "C25–C32": 1.5, "C30–C32": 1.51}, "bader_charge_e": -0.64, "bader_charges_e": {"Ni1": 0.58, "C2": 0.03, "C6": 0.07, "C9": -0.09, "C10": -0.1, "C12": -0.11, "C14": -0.11, "C16": -0.12, "C18": 0.03, "C22": -0.04, "C25": -0.02, "C26": -0.12, "C28": -0.11, "C30": -0.12, "C32": -0.52}, "work_function_eV": {"the_layer_alone": 4.86, "with_it": 3.99}, "wavenumbers_cm-1": "551i 27 32 39 48 62 72 86 105 115 126 144 168 182 211 221 249 282 302 326 357 380 416 436 464 498 574 587 606 629 636 652 755 765 773 781 815 819 826 831 842 854 861 868 882 889 935 964 966 999 1005 1019 1024 1028 1033 1042 1049 1056 1066 1120 1166 1187 1202 1225 1240 1247 1297 1326 1335 1341 1350 1360 1365 1375 1405 1422 1430 1436 1440 1450 1455 1554 2906 2917 2943 2948 2974 2980 3001 3006 3009 3021 3089 3109 3121 3125 3133 3145 3153", "structure_Å": "Ni1 0.00 0.00 4.74; C2 -1.53 3.39 4.32; H3 -1.68 2.64 3.53; H4 -2.36 3.31 5.03; H5 -1.58 4.38 3.85; C6 -0.18 3.19 5.01; H7 -0.04 3.99 5.77; H8 0.64 3.34 4.29; C9 0.00 1.86 5.69; C10 -1.00 1.08 6.34; H11 -2.06 1.30 6.38; C12 -0.38 -0.10 6.83; H13 -0.88 -0.92 7.33; C14 1.04 -0.03 6.56; H15 1.78 -0.77 6.82; C16 1.27 1.18 5.86; H17 2.23 1.55 5.50; C18 1.50 -4.16 3.87; H19 1.71 -4.13 4.95; H20 2.09 -4.98 3.44; H21 0.43 -4.42 3.74; C22 1.83 -2.86 3.20; H23 1.70 -3.15 1.61; H24 2.90 -2.66 3.04; C25 0.98 -1.77 3.17; C26 -0.40 -1.69 3.60; H27 -0.96 -2.52 4.01; C28 -0.99 -0.45 3.16; H29 -2.05 -0.21 3.11; C30 0.12 0.37 2.78; H31 0.02 1.40 2.41; C32 1.28 -0.51 2.41; H33 2.29 -0.09 2.55; Si(s) 1.89 -3.20 -0.03; Si(l) 1.02 -0.86 0.47"}}, "notes": ["Ni(EtCp)2* is taken as it lands from the gas, with no full bond from its Ni to the slab. A form with one may be much lower, and may be the one in which it lands on another face."], "run_times": ["a search for a fragment's layers with the learned potential PET-MAD (148 atoms): 4,664 s on 16 vCPUs (AMD EPYC).", "anneals by molecular dynamics, and relaxations with a learned potential, and not DFT (124 atoms): 151 s on one shared H100.", "relaxations with a learned potential, and not DFT (124 atoms): 2 s on one shared H100.", "rev-vdW-DF2 relaxation of a slab in our DFT code, 2 runs (124 atoms): 128 to 141 s each on 16 vCPUs (AMD EPYC).", "rev-vdW-DF2 single point on a slab in our DFT code, with a search for lower electronic states, 4 runs (124 to 157 atoms): 108 to 1,468 s each on 16 vCPUs (AMD EPYC, Intel Xeon).", "a search for a fragment's poses with the learned potential PET-MAD (157 atoms): 2,011 s on 16 vCPUs (AMD EPYC).", "a search for a step's saddles with the learned potential PET-MAD (157 atoms): 2,773 s on 16 vCPUs (Intel Xeon).", "rev-vdW-DF2 search for a saddle and its ends in our DFT code, with the learned potential PET-MAD choosing the steps (157 atoms): 2,457 s on 16 vCPUs (AMD EPYC).", "r²SCAN+rVV10 single point on a slab in our DFT code, with a search for lower electronic states, 2 runs (124 to 157 atoms): 709 to 975 s each on 16 vCPUs (AMD EPYC, Intel Xeon).", "optB88-vdW single point on a slab in our DFT code, with a search for lower electronic states, 2 runs (124 to 157 atoms): 136 to 318 s each on 16 vCPUs (AMD EPYC, Intel Xeon).", "RPBE single point on a slab in our DFT code, with a search for lower electronic states, 2 runs (124 to 157 atoms): 50 to 111 s each on 16 vCPUs (AMD EPYC, Intel Xeon).", "rev-vdW-DF2 force constants of an adsorbate by finite differences in our DFT code, 6 runs (157 atoms): 1,327 to 2,888 s each on 16 vCPUs (AMD EPYC, Intel Xeon)."]}